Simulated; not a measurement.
{"formula": "LaSi3N5", "space_group": "P2_12_12_1", "property": "lattice thermal conductivity", "of": {"temperature_K": 600}, "method": {"name": "the phonons' Boltzmann equation with three-phonon, four-phonon and isotope scattering, and wave-like tunnelling between branches, on forces from r²SCAN", "program": "The DFT code, phono3py 4.13 and FourPhonon 1.3, with our own scripts for the force constants", "known_error": "In our test of r²SCAN near 300 K on 44 crystals that are bonded in three dimensions, it lay typically 13% above single crystals' measured values and 50% above polycrystals', and one in ten was off by a factor of 2."}, "notes": ["The crystal is taken as perfectly ordered, and any mixing of its elements on one kind of site, as in a solid solution, would usually lower the conductivity, and greatly if their masses differ widely.", "The conductivity is a mean over directions, for the perfect lattice as it is at 0 K, whether or not that survives to this temperature.", "The force constants were fitted to the forces in 70 randomly displaced supercells, with Born charges found by perturbation theory with r²SCAN.", "The strongest bonds set the cubic forces' share, which says little of a loosely held atom.", "The carriers' medians are weighted by the heat that each mode carries, and that of the free path needn't be the product of the other two. These medians follow whichever modes still carry the heat, so more scattering can raise them.", "Branches are counted from the lowest at each wavevector.", "The phonons' mesh has 135 wavevectors, and a listed mode's share of the heat is that of all its equivalent wavevectors together. The modes nearest Γ also stand for the longer waves that the mesh misses, so their shares, and those of the lowest frequencies, depend on the mesh.", "Tunnelling between branches is in the conductivity, and is left out of the shares of the heat and of the medians.", "The grains' walls are taken to scatter every phonon.", "Wavevectors q are in the reciprocal axes of the conventional cell.", "The remaining notes are on the crystal's structure and ground state.", "The gap in r²SCAN is typically 20 to 30% too narrow, by our tests."], "caution": "Some of these results are doubtful; see the notes after them.", "structure": {"cell": {"a": 4.813, "b": 7.849, "c": 11.308}, "sites": [["La", "4a", 0.0033, 0.0592, 0.1686], ["Si", "4a", 0.0092, 0.1624, 0.8404], ["Si", "4a", 0.0194, 0.2935, 0.5834], ["Si", "4a", 0.0184, 0.4676, 0.0414], ["N", "4a", 0.0387, 0.3421, 0.9218], ["N", "4a", 0.158, 0.2071, 0.7068], ["N", "4a", 0.1673, 0.3896, 0.1667], ["N", "4a", 0.1793, 0.9826, 0.9081], ["N", "4a", 0.1963, 0.6517, 0.9924]], "relaxed_in": "r²SCAN", "starting_structure": "a calculated one from the Materials Project"}, "values": {"conductivity_W_per_m_K": 4.3, "conductivity_by_axis_W_per_m_K": null, "isotopically_pure_conductivity_W_per_m_K": 4.3, "conductivity_in_100_nm_grains_W_per_m_K": 3.1, "frequency_below_which_heat_is_carried_in_100_nm_grains_cm-1": {"50%": 82, "90%": 473}, "percent_of_heat_by_the_lowest_three_branches_in_100_nm_grains": 52, "lattice_thermal_diffusivity_mm2_per_s": 1.5, "isochoric_heat_capacity_MJ_per_m3_K": 2.96, "heat_carriers": {"median_free_path_nm": 50, "median_speed_km_per_s": 3.4, "median_lifetime_ps": 13, "percent_of_heat_capacity_that_carries_half_the_heat": 0.29}, "frequency_below_which_heat_is_carried_cm-1": {"50%": 64, "90%": 402}, "percent_of_heat_by_frequency_cm-1": {"0 to 100": 70, "100 to 200": 8, "200 to 300": 7, "300 to 400": 6, "400 to 500": 4, "500 to 600": 2, "over 600": 4}, "percent_of_heat_by_branch": {"1": 29, "2": 27, "3": 13, "4": 1, "5": 0, "6": 0, "7 to 108": 30}, "modes_that_carry_the_most_heat": [{"branch": 3, "at": "q = (1/9, 0, 0)", "equivalent_wavevectors": 2, "frequency_cm-1": 65, "speed_km_per_s": 7.5, "lifetime_ps": 17, "percent_of_heat": 6.1}, {"branch": 2, "at": "q = (1/9, 0, 0)", "equivalent_wavevectors": 2, "frequency_cm-1": 40, "speed_km_per_s": 4.9, "lifetime_ps": 35, "percent_of_heat": 5.3}, {"branch": 1, "at": "q = (0, 1/5, 0)", "equivalent_wavevectors": 2, "frequency_cm-1": 39, "speed_km_per_s": 4.1, "lifetime_ps": 40, "percent_of_heat": 5.0}, {"branch": 2, "at": "q = (0, 1/5, 0)", "equivalent_wavevectors": 2, "frequency_cm-1": 44, "speed_km_per_s": 4.8, "lifetime_ps": 28, "percent_of_heat": 4.9}, {"branch": 2, "at": "q = (0, 0, 1/3)", "equivalent_wavevectors": 2, "frequency_cm-1": 45, "speed_km_per_s": 4.0, "lifetime_ps": 28, "percent_of_heat": 4.4}, {"branch": 1, "at": "q = (1/9, 0, 0)", "equivalent_wavevectors": 2, "frequency_cm-1": 35, "speed_km_per_s": 4.4, "lifetime_ps": 33, "percent_of_heat": 4.0}, {"branch": 2, "at": "q = (1/9, 1/5, 0)", "equivalent_wavevectors": 4, "frequency_cm-1": 53, "speed_km_per_s": 3.8, "lifetime_ps": 20, "percent_of_heat": 3.8}, {"branch": 3, "at": "q = (0, 1/5, 0)", "equivalent_wavevectors": 2, "frequency_cm-1": 67, "speed_km_per_s": 6.0, "lifetime_ps": 14, "percent_of_heat": 3.6}], "heat_capacity_weighted_anharmonic_linewidth_percent_of_frequency": 1.8, "cubic_forces_at_classical_thermal_displacements_percent_of_harmonic": 17, "four_phonon_percent_of_heat_carrying_phonons_scattering": 8, "tunnelling_percent_of_conductivity": 21}, "ground_state": {"method": "r²SCAN", "program": "dft", "energy_above_hull_meV_per_atom": 0, "magnetic_order": "none"}, "notes_on_the_results": {"notes": ["The values by direction aren't settled, since the mesh of phonons is too coarse for them.", "The conductivity would be 7% higher without four-phonon scattering, and unchanged in the relaxation-time approximation.", "Our own correction for the longest sound waves, which phono3py's mesh samples poorly, gives 17% of the conductivity.", "Tunnelling isn't calculated again for the mean values without four-phonon scattering, with one isotope of each element and in grains, but is held at 0.89 W/(m K).", "By the fitted force constants, the lowest optical mode at Γ is 86 cm⁻¹, with 76% of its kinetic energy on La, 13% on N and 12% on Si; and the lowest mode of the waves that double the cell, at q = (0, 0, 1/2), is 60 cm⁻¹, with 64% of its kinetic energy on La, 19% on Si and 17% on N.", "A separate calculation of its harmonic spectrum, by frozen waves, found no imaginary mode at its own wavevectors."]}, "run_times": {"this_property": ["Drawing of randomly displaced supercells: 6 s on 4 vCPUs (AMD EPYC).", "r²SCAN single point, 74 runs: from 9 s (144 atoms, 2 k-points) to 60 s (180 atoms, 6 k-points) on 16 vCPUs, summing to 25 min.", "r²SCAN DFPT permittivity and Born charges with their ground state (36 atoms, 24 k-points, further k-points of its own for the field's response): 34 s on 16 vCPUs (AMD EPYC).", "phono3py and FourPhonon, phonon Boltzmann transport with three-phonon scattering and randomly sampled four-phonon processes, after a fit of force constants to given forces (36 atoms, 135 three-phonon q-points): 12 min on 16 vCPUs (AMD EPYC).", "Together these used 10 vCPU-hours."]}}